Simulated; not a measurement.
{"formula": "V2O5", "space_group": "P1", "property": "orbital make-up of the electronic states", "method": {"name": "r²SCAN+rVV10, with Löwdin's projections of the states", "program": "our DFT code", "known_error": "In our tests on 61 crystals, our DFT code and VASP agreed within 0.05 eV on a centre and 1 point on a share nine times in ten, but another choice of orbitals often changes a share by 10 to 60% of itself, and typically moves a centre by 0.1 eV, or by 0.3 for an early metal's d and 0.7 for a metal's p."}, "notes": ["Our DFT code projects the states on free atoms' orbitals, made orthogonal by Löwdin's method, and our own script averages over energy, so counts and shares are approximate.", "A shell's centre is the mean energy of the middle 80% of its filled states, over all its element's atoms, and its marks are the means around their 10% and 90% points. Its count includes its share of the bonds, so a formally empty shell has one too.", "What a shell has below the lowest energy that is counted, as in the 2s bands of N, O and F, is left out, so its count can be short.", "Energies are from the valence-band top, and states are counted down to −12 eV. A shell may have gaps between its marks, so its centre is a mean and needn't be a level. Weight in a distant band can pull a mark far out, and the centre too.", "The shares of the highest filled and the lowest empty state are means over any states that are degenerate with them. Those within 0.3 eV can differ, since a flatter band nearby can outweigh that state.", "The rest of the states lies in shells that aren't named, such as most elements' outer s, or in no orbital, as between the atoms. Most metals' empty p shells aren't projected on, so their neighbours' counts and shares take in part of that weight.", "The remaining notes are on the crystal's structure and ground state.", "In our tests on thirteen oxides of pentavalent V, the gap in r²SCAN was from 13% narrower than the measured one to 30% wider, and more often wider."], "caution": "The crystal's structure or ground state is in some doubt; see the notes after the results.", "values": {"filled_shells": {"V 3d": {"electrons_per_atom": 2.9, "centre_eV": -3.08, "lower_mark_eV": -4.2, "upper_mark_eV": -1.2}, "O 2p": {"electrons_per_atom": 4.7, "centre_eV": -2.08, "lower_mark_eV": -4.0, "upper_mark_eV": -0.4}}, "shares_within_0.3_eV_of_the_valence_band_top_percent": {"O 2p": 96, "V 3d": 2, "the rest": 1}, "shares_within_0.3_eV_of_the_conduction_band_bottom_percent": {"V 3d": 81, "O 2p": 17, "the rest": 2}, "shares_of_the_highest_filled_state_percent": {"O 2p": 97, "V 3d": 1, "the rest": 1}, "shares_of_the_lowest_empty_state_percent": {"V 3d": 90, "O 2p": 8, "the rest": 2}}, "structure": {"cell": {"a": 4.767, "b": 4.918, "c": 5.181, "alpha": 97.99, "beta": 113.46, "gamma": 116.41}, "sites": [["V", "1a", 0, 0, 0], ["V", "1a", 0.3587, 0.642, 0.4557], ["O", "1a", 0.0631, 0.3074, 0.4459], ["O", "1a", 0.1478, 0.8188, 0.2514], ["O", "1a", 0.3292, 0.3987, 0.1058], ["O", "1a", 0.5678, 0.9308, 0.852], ["O", "1a", 0.856, 0.7532, 0.651]], "relaxed_in": "r²SCAN+rVV10", "starting_structure": "a calculated one from the Open Quantum Materials Database"}, "ground_state": {"method": "r²SCAN+rVV10", "program": "our DFT code", "energy_above_hull_meV_per_atom": 105, "magnetic_order": "none"}, "notes_on_the_results": {"notes": ["The remaining notes are on the crystal's structure and ground state.", "The crystal lies 105 meV per atom above another structure of this formula, one from our own calculations in space group P4/n.", "Another structure of this formula, a measured one (COD 2020756) in space group Pmmn, lies 92 meV per atom below the crystal."]}, "run_times": {"this_property": ["Our DFT code, r²SCAN+rVV10 single point with density of states (7 atoms, 252 k-points, 2,730-point k-mesh for the density of states): 38 s on 16 vCPUs (AMD EPYC)."]}}